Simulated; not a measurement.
{"formula": "AuGaCr4S8", "space_group": "F-43m", "property": "band gap and magnetic moments under pressure", "method": {"name": "r²SCAN, from cells of slightly less and more volume with the shape and atoms relaxed, at 0 K", "program": "dft", "known_error": "In our tests of r²SCAN on nine mostly stiff crystals without moments, the gap's dE/d ln V was on average 1.0 eV from the measured one and its dE/dP 7 meV per GPa, though a soft crystal's error per GPa can be many times that, and those tests say nothing of a magnet's slopes."}, "notes": ["The slopes leave out spin–orbit coupling, which can change them.", "The remaining notes are on the crystal's structure and ground state.", "r²SCAN can choose the wrong magnetic order, or give one to a crystal that really has none."], "caution": "Some of these results are doubtful; see the notes after them.", "structure": {"cell": {"a": 10.072}, "sites": [["Au", "4a", 0, 0, 0], ["Ga", "4c", 0.25, 0.25, 0.25], ["Cr", "16e", 0.6279, 0.6279, 0.6279], ["S", "16e", 0.3829, 0.3829, 0.3829], ["S", "16e", 0.8615, 0.8615, 0.8615]], "relaxed_in": "r²SCAN", "starting_structure": "a guess, made by putting other elements into another crystal's structure, and relaxing or resizing it with learned potentials"}, "values": {"gap_slope_with_pressure_meV_per_GPa": -12.4, "gap_slope_with_log_volume_eV": 1.19, "least_direct_gap_slope_with_log_volume_eV": null, "log_moment_slope_with_log_volume": 0.43, "hydrostatic_bulk_modulus_GPa": 96.0}, "ground_state": {"method": "r²SCAN", "program": "dft", "energy_above_hull_meV_per_atom": 7, "band_gap_eV": 1.01, "band_gap_with_spin_orbit_eV": 0.98, "magnetic_order": "antiferromagnetic"}, "notes_on_the_results": {"notes": ["With 2% less and more volume (steps of 0.02 in ln V), and the shape and atoms relaxed, in the same magnetic order, the pressure changes by +2.01 and −1.83 GPa, which is a bulk modulus of 96.0 GPa.", "The r²SCAN gap changes by −27 meV when squeezed and by +20 meV when stretched, so dE/d ln V is 1.19 eV and dE/dP is −12.4 meV per GPa.", "The least direct gap changes by −26 meV when squeezed and by +17 meV when stretched. Those make no single slope. The squeezed side alone gives a dE/d ln V of 1.28 eV and the stretched side 0.85, and neither counts as a result.", "The integral of the spin density's size, which is 0.96 μB per atom, changes by −0.87% when squeezed and by +0.87% when stretched, so d ln m/d ln V is 0.43.", "The remaining notes are on the crystal's structure and ground state.", "In its magnetic order, a distortion strains the crystal by up to 0.3%, which is averaged out in the structure that is given.", "Without a U, the gap in r²SCAN of a compound with moments on an open d shell can be several times too narrow."]}, "run_times": {"this_property": ["r²SCAN relaxation in a fixed cell, 5 runs (28 atoms, 72 k-points, spin-polarised): from 30 s (1 step) to 69 s (4 steps) on 16 vCPUs (AMD EPYC), summing to 4.0 min.", "r²SCAN single point with band energies, 3 runs (28 atoms, 72 k-points, bands at 23 k-points, spin-polarised): 34 to 41 s each on 16 vCPUs (AMD EPYC), summing to 1.8 min.", "Together these used 93 vCPU-minutes."]}}